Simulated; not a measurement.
{"formula": "MgGaO(BO3)", "space_group": "Pnma", "property": "quasiparticle band gap", "method": {"name": "G₀W₀ from r²SCAN, without phonons or spin–orbit coupling, but for the values that name the coupling", "program": "dft", "known_error": "In our tests on 25 oxides such as SnO₂, CaO and LaAlO₃, G₀W₀ from r²SCAN missed 12 measured band gaps by 0.4 eV on average, either way, and lay 0.3 above 13 edges of absorption."}, "notes": ["For the gap with spin–orbit coupling, each band edge is moved as the coupling moves it in r²SCAN.", "Excitons absorb light below this gap: by some tens of meV in a covalent semiconductor, by up to several tenths of an eV in an oxide, and by 1 to 4 eV where molecular ions or separate groups, such as NO₂⁻ or VO₄³⁻, hold them.", "The DFT code gives the quasiparticle levels, and our own scripts extrapolate them in plane waves and k-points and interpolate them onto a denser mesh of k-points.", "Coordinates of k are in the reciprocal axes of the conventional cell."], "caution": "Some of these results are doubtful; see the notes after them.", "structure": {"cell": {"a": 9.219, "b": 3.061, "c": 9.305}, "sites": [["Mg", "4c", 0.1035, 0.25, 0.1851], ["Ga", "4c", 0.1155, 0.25, 0.5677], ["B", "4c", 0.1657, 0.25, 0.8703], ["O", "4c", 0.008, 0.25, 0.3849], ["O", "4c", 0.0214, 0.25, 0.8706], ["O", "4c", 0.244, 0.25, -0.0002], ["O", "4c", 0.2419, 0.25, 0.7401]], "relaxed_in": "r²SCAN", "starting_structure": "a calculated one from the Materials Project"}, "values": {"band_gap_eV": 6.54, "gap_type": "indirect, but nearly direct", "valence_top_at": "zone-boundary point k = (0.5, 0, 0)", "conduction_bottom_at": "Γ", "least_direct_gap_eV": 6.57, "least_direct_gap_at": "Γ", "numerical_error_eV": 0.08, "quasiparticle_weight_at_valence_top": 0.8, "quasiparticle_weight_at_conduction_bottom": 0.85, "gap_between_the_same_states_in_r²SCAN_eV": 4.13, "gap_between_the_same_states_with_bare_exchange_eV": 14.2, "band_gap_with_spin_orbit_eV": 6.54, "least_direct_gap_with_spin_orbit_eV": 6.57}, "ground_state": {"method": "r²SCAN", "program": "dft", "energy_above_hull_meV_per_atom": 0, "band_gap_eV": 4.13, "magnetic_order": "none"}, "notes_on_the_results": {"notes": ["Other k-points, in another valley or along a flat band, lie so near an edge in energy that whether the gap is direct is too close to tell. Taken at face value, the valence band is 0.03 eV lower at Γ than at the zone-boundary point k = (0.5, 0, 0).", "On 24 k-points, with the screening and the empty bands cut off at 100 eV, G₀W₀'s gap is an unconverged 6.07 eV. Extrapolating the mesh, from 12 and 24 points, changes that by −0.01 eV. Extrapolating the basis, by runs with harder PAW files and cutoffs of up to 260 eV on a coarser mesh, and by a remainder that is fitted to higher cutoffs in small cells, changes it by +0.48 eV. The numerical error is about ±0.08 eV, mostly from the basis.", "Spin–orbit coupling changes r²SCAN's gap by under 0.02 eV."]}, "run_times": {"this_property": ["G₀W₀@r²SCAN quasiparticle energies with their ground state, 4 runs (28 atoms): from 12 s (3 k-points, 696 bands, 100 eV screening cutoff) to 36 s (3 k-points, 1,380 bands, 165 eV screening cutoff) on 4 vCPUs, summing to 1.7 min.", "G₀W₀@r²SCAN quasiparticle energies with their ground state, 2 runs (28 atoms): 27 s (24 k-points, 696 bands, 100 eV screening cutoff) and 32 s (3 k-points, 2,616 bands, 260 eV screening cutoff) on 16 vCPUs (AMD EPYC).", "r²SCAN single point with band energies (28 atoms, 32 k-points, bands at 8 k-points): 8 s on 4 vCPUs (Intel Xeon 6975P-C).", "r²SCAN+SOC single point with band energies (28 atoms, 32 k-points, with a search for the band edges over many further k-points): 26 s on 16 vCPUs (Intel Xeon).", "Together these used 30 vCPU-minutes."]}}